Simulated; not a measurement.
{"formula": "BaCa(BO3)F", "space_group": "Cm", "property": "Seebeck coefficient against doping and temperature", "of": {"carriers": "electrons"}, "method": {"name": "Boltzmann equation at a constant relaxation time, on r²SCAN's bands with spin–orbit coupling", "program": "The DFT code and BoltzTraP2 26.3.1", "known_error": "In our only tests with gaps over 1 eV in r²SCAN, on three oxides and TiCoSb, whose gaps reach 2.2 eV, it fell short of all 14 measured coefficients, typically by a third."}, "notes": ["BoltzTraP2 interpolated the bands from 181 k-points that symmetry leaves distinct, and misses further points near the edges by about 1 meV.", "Each mass is that of one parabolic band with as many electrons and the same conductivity or Seebeck coefficient.", "The values without an axis are for grains of all orientations side by side. In so low a symmetry the axes are the conductivity's principal ones, which are found anew at each doping and temperature.", "While one sign of carrier conducts, the coefficient depends on how the relaxation time changes with energy, and not on its length. The second set of values has scattering in proportion to the density of states, which in doped crystals missed measurements by more, nearly always falling short, and sometimes had the wrong sign.", "The highest power factor is sought among the dopings of 10¹⁷ to 10²¹ per cm³ that give the coefficient the carriers' own sign, and leave the Fermi level within 0.5 eV of the gap.", "Doping only moves the Fermi level in the static crystal's bands, which is crude at 10²¹ per cm³. Phonon drag and polarons are left out, and whether the crystal can be so doped or so heated isn't calculated.", "The remaining notes are on the crystal's structure and ground state.", "The gap in r²SCAN is typically 20 to 30% too narrow, by our tests."], "caution": "Some of these results are doubtful; see the notes after them.", "values": {"net_doping_per_cm3": [1e+18, 1e+19, 1e+20, 1e+21], "seebeck_coefficient_microvolt_per_K": {"300 K": [-420, -228, -76, null], "600 K": [-510, -314, -136, null], "900 K": [-562, -365, -178, -36]}, "seebeck_coefficient_with_scattering_by_density_of_states_microvolt_per_K": {"300 K": [-370, -183, -48, null], "600 K": [-459, -264, -94, null], "900 K": [-509, -313, -129, 22]}, "seebeck_coefficient_by_axis_microvolt_per_K": {"best conducting": {"300 K": [-420, -228, -77, null], "600 K": [-511, -315, -138, null], "900 K": [-566, -369, -184, -64]}, "second": {"300 K": [-420, -228, -77, null], "600 K": [-510, -314, -137, null], "900 K": [-562, -365, -177, -15]}, "third": {"300 K": [-419, -227, -75, null], "600 K": [-508, -312, -134, null], "900 K": [-558, -361, -173, -10]}}, "conductivity_over_relaxation_time_1e18_per_ohm_m_s": {"300 K": [0.049, 0.49, 4.6, null], "600 K": [0.047, 0.47, 4.5, null], "900 K": [0.044, 0.44, 4.2, 26]}, "conductivity_over_relaxation_time_by_axis_1e18_per_ohm_m_s": {"best conducting": {"300 K": [0.054, 0.53, 5.1, null], "600 K": [0.052, 0.52, 5.0, null], "900 K": [0.05, 0.49, 4.8, 36]}, "second": {"300 K": [0.048, 0.47, 4.5, null], "600 K": [0.046, 0.45, 4.4, null], "900 K": [0.043, 0.43, 4.1, 24]}, "third": {"300 K": [0.046, 0.45, 4.3, null], "600 K": [0.043, 0.43, 4.1, null], "900 K": [0.04, 0.4, 3.8, 20]}}, "fermi_level_above_the_conduction_band_bottom_eV": {"300 K": [-0.06, 0.01, 0.13, null], "600 K": [-0.18, -0.05, 0.11, null], "900 K": [-0.32, -0.13, 0.08, 0.49]}, "conductivity_mass_in_electron_masses": {"300 K": [0.58, 0.58, 0.61, null], "600 K": [0.6, 0.6, 0.63, null], "900 K": [0.63, 0.64, 0.66, 1.1]}, "seebeck_mass_in_electron_masses": {"300 K": [0.56, 0.56, 0.57, null], "600 K": [0.57, 0.57, 0.57, null], "900 K": [0.57, 0.57, 0.57, 0.4]}, "highest_power_factor_over_relaxation_time_1e10_W_per_m_K2_s": {"300 K": 3.1, "600 K": 8.3, "900 K": 14}, "doping_at_that_power_factor_per_cm3": {"300 K": 3e+19, "600 K": 1e+20, "900 K": 1e+20}, "seebeck_coefficient_at_that_power_factor_microvolt_per_K": {"300 K": -137, "600 K": -136, "900 K": -150}, "gap_of_these_bands_eV": 4.53}, "structure": {"cell": {"a": 8.764, "b": 15.894, "c": 4.416, "beta": 90.69}, "sites": [["Ba", "2a", 0, 0, 0], ["Ba", "4b", 0.0787, 0.3494, 0.9376], ["Ca", "2a", 0.3355, 0, 0.4914], ["Ca", "4b", 0.4087, 0.3056, 0.4378], ["B", "2a", 0.7095, 0, 0.4639], ["B", "4b", 0.2193, 0.1629, 0.4528], ["O", "2a", 0.5913, 0, 0.6677], ["O", "4b", 0.1203, 0.0951, 0.4674], ["O", "4b", 0.1611, 0.244, 0.4467], ["O", "4b", 0.2697, 0.4252, 0.3629], ["O", "4b", 0.3756, 0.1508, 0.4449], ["F", "2a", 0.3105, 0, 0.9903], ["F", "4b", 0.4001, 0.3069, 0.9363]], "relaxed_in": "r²SCAN", "starting_structure": "a calculated one from the Materials Project"}, "ground_state": {"method": "r²SCAN", "program": "dft", "energy_above_hull_meV_per_atom": 7, "magnetic_order": "none"}, "notes_on_the_results": {"notes": ["The bands have a gap of 4.53 eV, against a gap of 4.53 eV without spin–orbit coupling.", "Within 0.3 eV of their bottom, the conduction bands have minima at Γ (one valley).", "A null Seebeck coefficient at one doping is where the Fermi level would lie over 0.5 eV beyond the gap, which wasn't calculated.", "The remaining notes are on the crystal's structure and ground state.", "The crystal's relaxation began in space group P1 with 21 atoms in the primitive cell, and ended within 0.03 Å of the higher symmetry of space group Cm."]}, "run_times": {"this_property": ["r²SCAN+SOC single point with band energies, 3 runs (21 atoms, 36 k-points): from 58 s (bands at 7 k-points) to 5.3 min (bands at 140 k-points) on 16 vCPUs (Intel Xeon), summing to 8.6 min.", "BoltzTraP2, band interpolation and Boltzmann transport (21 atoms, 28 bands, 181 irreducible k-points): 11 s on 4 vCPUs (AMD EPYC).", "BoltzTraP2, band interpolation and search for valleys (21 atoms, 28 bands, 181 irreducible k-points): 3 s on 4 vCPUs (AMD EPYC).", "Together these used 2.3 vCPU-hours."]}}